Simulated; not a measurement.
{"formula": "Y3Rh2Pd", "space_group": "P4/mmm", "property": "plasma frequency and Fermi velocity", "method": {"name": "r²SCAN", "program": "The DFT code and BoltzTraP2 26.3.1", "known_error": "In our tests on 28 metals, its plasma frequencies missed the measured ones by 13% in the median and were mostly too high, most of all in the magnets Fe and FeSn, at 1.7 and 2.6 times the measured."}, "notes": ["BoltzTraP2 interpolated the bands from 1050 irreducible k-points. The sums over the Fermi surface are at 300 K, without spin–orbit coupling. The plasma frequency is Drude's, unscreened. All electrons are taken to have one mean free path λ, which isn't calculated. Correlations that make electrons heavier are left out."], "structure": {"cell": {"a": 3.42, "c": 10.473}, "sites": [["Y", "1a", 0, 0, 0], ["Y", "2g", 0, 0, 0.3273], ["Rh", "2h", 0.5, 0.5, 0.1659], ["Pd", "1d", 0.5, 0.5, 0.5]], "relaxed_in": "r²SCAN", "starting_structure": "a calculated one from the Alexandria database"}, "values": {"plasma_frequency_eV": 4.78, "rms_fermi_velocity_1e5_m_per_s": 5.5, "resistivity_times_mean_free_path_1e-16_ohm_m2": 13.8, "lowest_plasma_frequency_eV": 4.34, "highest_plasma_frequency_eV": 5.57, "resistivity_times_mean_free_path_along_best_axis_1e-16_ohm_m2": 11.9, "resistivity_times_mean_free_path_along_worst_axis_1e-16_ohm_m2": 15.0}, "ground_state": {"method": "r²SCAN", "program": "dft", "energy_above_hull_meV_per_atom": 9, "magnetic_order": "none"}, "notes_on_the_results": {"notes": ["The plasma frequency is 4.34 eV in the ab plane and 5.57 along c, with a root mean square of 4.78. On their own k-mesh, these sums have 0.59 states per eV and atom at the Fermi level.", "The resistivity times λ is 15.0 × 10⁻¹⁶ Ω m² in the ab plane and 11.9 along c, with a harmonic mean of 13.8."]}, "run_times": {"this_property": ["r²SCAN single point with band energies, 2 runs (6 atoms, 384 k-points): 12 s (bands at 72 k-points) and 12 s (bands at 180 k-points) on 4 vCPUs (AMD EPYC).", "r²SCAN single point with band energies, 5 runs (6 atoms, 384 k-points): from 6 s (bands at 320 k-points) to 13 s (bands at 1,050 k-points) on 16 vCPUs (AMD EPYC), summing to 44 s.", "BoltzTraP2, band interpolation and Boltzmann transport, 4 runs (6 atoms, 6 bands): from 8 s (385 irreducible k-points) to 16 s (1,050 irreducible k-points) on 4 vCPUs (AMD EPYC), summing to 44 s.", "Together these used 16 vCPU-minutes."]}}